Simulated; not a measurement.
{"formula": "Ba4MgIn3", "space_group": "P4/mmm", "property": "magnetic ground state among collinear orders", "method": {"name": "r²SCAN", "program": "dft", "known_error": "On metals with no moment on V to Ni or in an f shell in our tests, it told rightly whether a magnet has a net moment or is an antiferromagnet in 4 of 7, gave moments to 7 of 18 that have no magnetic order, and made weak magnets' moments several times too large. Its competing phases and elements may have used any of our builds. Put on one zero, their energies agreed within 0.13 meV per atom in nine of ten, but about one magnetic run in fifty ended in another state."}, "notes": ["The moments are spins alone, and a site's is that within a sphere whose radius is about 0.4 of its atom's shortest bond.", "A label such as In1 counts that element's sites, in the structure's order."], "caution": "Some of these results are doubtful; see the notes after them.", "structure": {"cell": {"a": 6.057, "c": 8.616}, "sites": [["Ba", "4i", 0, 0.5, 0.2543], ["Mg", "1a", 0, 0, 0], ["In", "1b", 0, 0, 0.5], ["In", "1c", 0.5, 0.5, 0], ["In", "1d", 0.5, 0.5, 0.5]], "relaxed_in": "r²SCAN", "starting_structure": "a calculated one from the Alexandria database"}, "values": {"magnetic_order": "ferrimagnetic", "kind_of_order_is_decided_in_this_method": true, "net_moment_μB_per_formula_unit": 0.39, "magnetisation_T": 0.014, "site_moments_μB": {"In1": 0.25, "In2": 0.23, "In3": -0.3}, "spin_polarisation_at_fermi_level_percent": -24, "list_of_orders": [{"order": "the ground state's order (spins opposed in all of the In1–In3 pairs at 4.28 Å)", "energy_meV_per_magnetic_atom": 0}, {"order": "no moments", "energy_meV_per_magnetic_atom": 5.6}]}, "ground_state": {"method": "r²SCAN", "program": "dft", "energy_above_hull_meV_per_atom": 62}, "notes_on_the_results": {"notes": ["By their coarse meshes of k-points, the list's energies can be several meV off.", "The polarisation is averaged over about 0.1 eV, and is negative since it favours the minority spin.", "Spins are opposed in all of the In1–In3 pairs at 4.28 Å and in all of the In2–In3 pairs at 4.31 Å. DFT often gives a metal weak moments that the real one lacks, so this one's may not be real.", "This is the lowest state found from 13 collinear starts. The list's distances and energies, per In, are from rougher runs with fewer k-points, on the structure relaxed from parallel spins. Some spins of a parallel start turned over by themselves, so there is no relaxed parallel state to compare with."]}}